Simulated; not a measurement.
{"subject": "A step of wet etching: the Ge–O bond of Ge(GeH₃)₃–OGeH₃, attacked in water by OH⁻, with 3 further water molecules", "context": "The cluster is a free molecule that stands for one site of germanium's native oxide, with no lattice to hold it. The etchant is met in TMAH, KOH and ammonia baths. Clusters and etchants are crossed systematically, so this needn't be a workable etch, and one step's rate isn't a film's etch rate.", "cluster_smiles": "[GeH3][Ge:1]([GeH3])([GeH3])[O:2][GeH3]", "etchant_smiles": "[OH-:3]", "numbered_atoms": "1 is the centre, 2 leaves it, and 3 or an atom like it attacks. Protons on N, O, S and halogens are free to move, so the names are of the starting forms.", "total_charge": -1, "method": {"search": "A learned potential (OrbMol-v2), with a correction for the solvent that we fitted to DFT, searched at random for the complexes, intermediates and saddles, with protons passing directly or by way of the other molecules. It kept only paths on which the named etchant breaks the named bond, though a water may bind the centre too, and which leave the cluster's other bonds whole. So an attack by another of the molecules, on another bond or on a capping group may be faster. Most of that search ran on a quicker network that we taught to copy the potential, which then refined the lowest. All structures are closed shells, so no path by way of radicals, or of the solid's own electrons and holes, was searched.", "structures_and_vibrations": "B3LYP-D4 in PySCF, in a C-PCM continuum of water with SMD's radii (but at least 2 Å for metals), then converged the lowest candidates, followed each saddle downhill to both its ends by relaxations in short steps, and gave the vibrations, by differences of its forces. Its basis is def2-SVP on H to F, and def2-TZVP on heavier atoms without the main groups' f functions, with diffuse functions on N, chalcogens and halogens. Every structure, vibration and energy here is from DFT or beyond. ", "energies": "Final energies are single points by PySCF, in the def2-TZVPD basis with density fitting, in SMD's continuum of water at 25 °C, with SMD18's radii for Br and I and at least 2 Å for each metal. Elements past Kr have def2's scalar-relativistic core potentials, and there is no other relativity, no spin–orbit coupling and no counterpoise correction. The second continuum is C-PCM, with 1.2 times the van der Waals radii (1.32 Å for H, and at least 2.4 Å for metals) and no surface tensions. The values in a vacuum are on the same structures. There most ions with two or more negative charges don't bind their last electrons, which only the basis holds in.", "charges_and_bond_orders": "Charges, Wiberg's bond orders (both in intrinsic atomic orbitals) and frontier levels are ωB97M-V's in SMD. Atoms are numbered by their lines in that point's own structure, and angles are in degrees.", "free_energies": "A free energy adds to each method's energy the zero-point and thermal terms of a rigid rotor and harmonic oscillator, with Grimme's free-rotor entropy for soft modes, at 1 mol/L. Each state is the lowest arrangement that was found for it, with no symmetry number or entropy of conformers, so values are for one bond. Changes of conformer and of hydrogen bonds, the moves of protons away from an intermediate's centre or within the reactants' and products' complexes, and a metal's uptake of water are all taken to be fast.", "barriers_and_rates": "The barrier is the largest rise in free energy along the path, from the separate reactants, their complex, or any intermediate that is reached before that rise's top. B3LYP-D4, with estimated thermal terms, judges which minima off the path are so reached. But where such a minimum seemed deep enough to raise the barrier, and its way in lay within about 30 kJ/mol of that top, ωB97M-V at 25 °C settles it for all methods. Every method's barrier is along the path that is lowest by ωB97M-V, which needn't be its own lowest. Rates are Eyring's, with no tunnelling or recrossing. The continuum is that of pure water at 25 °C at every temperature, which is a rough stand-in for a hot or concentrated bath, and its own entropy is counted in the energy. Bringing molecules together costs a gas's entropy here, so a barrier from the separate reactants probably grows too fast with temperature, by roughly 15 kJ/mol in 100 K, and these rates give no reliable activation energy."}, "known_errors": "These calculations missed their check against measurements, in every method. On 31 measured rates of molecules in water, ωB97M-V's barriers are 13 kJ/mol (17%) off on average, which is over a hundredfold in rate. It orders 49 of 53 clearly different pairs of molecules' rates rightly, but its differences are about as far off as the measured ones are large. Against 19 etch rates of Si, Ge and their compounds, each taken as one site's barrier, it's 27 kJ/mol (30%) off, and orders only 16 of 21 clear pairs rightly, so it doesn't predict selectivities. Its 22 activation energies are 30 kJ/mol (51%) too low on average. No molecule tested an oxidation, fluoride's attack on Si, or any bond of Si or Ge but Si–O, and nothing tested HfO₂, ZrO₂, a low-k film or any III–V compound but AlN. Water's own path also runs in such a bath, so a barrier above water's doesn't mean that this etchant slows the step. In our own tests, three new searches in place of the one, with an earlier and less thorough way of following them up, moved 102 barriers by 4 kJ/mol (6%) on average, 13 of them by over 10, and by at most 26. Converging and vibrating the structures again in a triple-zeta basis on every atom moved 21 smaller cases' barriers by 1.2 kJ/mol (1.4%) on average, and by at most 4. The forces leave out the grid's response. Adding it, on a finer grid, moved 34 structures' free energies by 0.3 kJ/mol on average (0.4% of a typical barrier), and by at most 3.", "separate_reactants": {"about": "The zero of every level is the cluster alone at 1 mol/L, and the etchant together with its waters at 1 mol/L, each in the continuum.", "cluster": {"centre": "Ge3", "centre's_charge": 0.45, "centre's_neighbours": [{"atoms": "Ge3–O2", "group": "O(Ge), which leaves", "length_ang": 1.835, "bond_order": 0.74, "charge": -0.94, "hydrogen_bonds_accepted": 0}, {"atoms": "Ge3–Ge4", "group": "GeH₃", "length_ang": 2.442, "bond_order": 0.96, "charge": 0.28, "angle_from_the_leaving_atom": 103}, {"atoms": "Ge3–Ge5", "group": "GeH₃", "length_ang": 2.449, "bond_order": 0.95, "charge": 0.25, "angle_from_the_leaving_atom": 108}, {"atoms": "Ge3–Ge6", "group": "GeH₃", "length_ang": 2.45, "bond_order": 0.95, "charge": 0.25, "angle_from_the_leaving_atom": 108}], "highest_filled_eV": -8.904, "lowest_empty_eV": 1.01}, "etchant_with_its_waters": {"molecules": "OH⁻ + 3 H₂O", "highest_filled_eV": -9.85}}, "mechanism": "associative: the centre takes a new group, and the bond breaks afterwards", "lowest_path_found": [{"point": "the reactants' complex", "molecules": "Ge₅H₁₂O + OH⁻ + 3 H₂O", "free_energy_at_25_C_kJ_per_mol": {"ωB97M-V": 27.8, "PBE0-D3(BJ)": 28.3, "r²SCAN-D4": 26.8, "LC-ωPBE-D3(BJ)": 30.1, "ωB97M-V in C-PCM": 37.5}, "energy_without_thermal_terms_by_ωB97M-V_kJ_per_mol": -38.7, "centre": "Ge2", "centre's_charge": 0.43, "centre's_neighbours": [{"atoms": "Ge2–O5", "group": "O(Ge), which leaves", "length_ang": 1.846, "bond_order": 0.71, "charge": -0.88, "hydrogen_bonds_accepted": 2}, {"atoms": "Ge2–Ge1", "group": "GeH₃", "length_ang": 2.444, "bond_order": 0.96, "charge": 0.27, "angle_from_the_leaving_atom": 105}, {"atoms": "Ge2–Ge3", "group": "GeH₃", "length_ang": 2.448, "bond_order": 0.95, "charge": 0.26, "angle_from_the_leaving_atom": 106}, {"atoms": "Ge2–Ge4", "group": "GeH₃", "length_ang": 2.447, "bond_order": 0.95, "charge": 0.26, "angle_from_the_leaving_atom": 107}]}, {"point": "saddle 1", "what": "Between the two ends of its descents, Ge2–O10 forms and H29 moves from O10 to O7.", "unstable_mode_per_cm": "859i", "that_mode_mostly_changes": ["O7–H29", "O10–H29"], "free_energy_at_25_C_kJ_per_mol": {"ωB97M-V": 34.4, "PBE0-D3(BJ)": 38.4, "r²SCAN-D4": 30.4, "LC-ωPBE-D3(BJ)": 38.3, "ωB97M-V in C-PCM": 28.7}, "energy_without_thermal_terms_by_ωB97M-V_kJ_per_mol": -25.4, "centre": "Ge2", "centre's_charge": 0.45, "centre's_neighbours": [{"atoms": "Ge2–O5", "group": "O(Ge), which leaves", "length_ang": 1.868, "bond_order": 0.67, "charge": -0.97, "hydrogen_bonds_accepted": 0}, {"atoms": "Ge2–Ge1", "group": "GeH₃", "length_ang": 2.447, "bond_order": 0.95, "charge": 0.25, "angle_from_the_leaving_atom": 104}, {"atoms": "Ge2–Ge3", "group": "GeH₃", "length_ang": 2.435, "bond_order": 0.96, "charge": 0.28, "angle_from_the_leaving_atom": 101}, {"atoms": "Ge2–Ge4", "group": "GeH₃", "length_ang": 2.443, "bond_order": 0.95, "charge": 0.26, "angle_from_the_leaving_atom": 105}, {"atoms": "Ge2–O10", "group": "OH₂", "length_ang": 2.795, "bond_order": 0.09, "charge": -0.84, "hydrogen_bonds_accepted": 1, "angle_from_the_leaving_atom": 176}], "other_changing_bonds": [{"atoms": "O7–H29", "length_ang": 1.233, "bond_order": 0.42}, {"atoms": "O10–H29", "length_ang": 1.195, "bond_order": 0.45}]}, {"point": "intermediate 1", "what": "an adduct", "molecules": "Ge₅H₁₃O₂⁻ + 3 H₂O", "free_energy_at_25_C_kJ_per_mol": {"ωB97M-V": 31.7, "PBE0-D3(BJ)": 39.5, "r²SCAN-D4": 33.9, "LC-ωPBE-D3(BJ)": 37.5, "ωB97M-V in C-PCM": 27.9}, "energy_without_thermal_terms_by_ωB97M-V_kJ_per_mol": -40.7, "centre": "Ge2", "centre's_charge": 0.46, "centre's_neighbours": [{"atoms": "Ge2–O5", "group": "O(Ge), which leaves", "length_ang": 2.03, "bond_order": 0.45, "charge": -0.97, "hydrogen_bonds_accepted": 1}, {"atoms": "Ge2–Ge1", "group": "GeH₃", "length_ang": 2.44, "bond_order": 0.95, "charge": 0.25, "angle_from_the_leaving_atom": 92}, {"atoms": "Ge2–Ge3", "group": "GeH₃", "length_ang": 2.439, "bond_order": 0.96, "charge": 0.26, "angle_from_the_leaving_atom": 91}, {"atoms": "Ge2–Ge4", "group": "GeH₃", "length_ang": 2.442, "bond_order": 0.95, "charge": 0.25, "angle_from_the_leaving_atom": 96}, {"atoms": "Ge2–O7", "group": "OH", "length_ang": 2.177, "bond_order": 0.34, "charge": -0.87, "hydrogen_bonds_accepted": 2, "angle_from_the_leaving_atom": 177}]}, {"point": "held point 1", "what": "No lower saddle was found for this part, in which Ge2–O5 breaks. In its place this is the structure relaxed with Ge2–O5 held apart, from which DFT falls to the bonded side when it's let go.", "force_left_on_that_bond_eV_per_ang": 0.02, "free_energy_at_25_C_kJ_per_mol": {"ωB97M-V": 34.8, "PBE0-D3(BJ)": 37.9, "r²SCAN-D4": 34.1, "LC-ωPBE-D3(BJ)": 37.0, "ωB97M-V in C-PCM": 42.2}, "energy_without_thermal_terms_by_ωB97M-V_kJ_per_mol": -28.9, "centre": "Ge2", "centre's_charge": 0.45, "centre's_neighbours": [{"atoms": "Ge2–O5", "group": "O(Ge), which leaves", "length_ang": 3.459, "bond_order": 0, "charge": -1.02, "hydrogen_bonds_accepted": 2}, {"atoms": "Ge2–Ge1", "group": "GeH₃", "length_ang": 2.447, "bond_order": 0.96, "charge": 0.25, "angle_from_the_leaving_atom": 79}, {"atoms": "Ge2–Ge3", "group": "GeH₃", "length_ang": 2.449, "bond_order": 0.95, "charge": 0.26, "angle_from_the_leaving_atom": 78}, {"atoms": "Ge2–Ge4", "group": "GeH₃", "length_ang": 2.445, "bond_order": 0.97, "charge": 0.28, "angle_from_the_leaving_atom": 77}, {"atoms": "Ge2–O7", "group": "OH", "length_ang": 1.866, "bond_order": 0.7, "charge": -0.9, "hydrogen_bonds_accepted": 0, "angle_from_the_leaving_atom": 176}]}, {"point": "the products' complex", "molecules": "Ge₄H₉O⁻ + GeH₄O + 3 H₂O", "free_energy_at_25_C_kJ_per_mol": {"ωB97M-V": 19.4, "PBE0-D3(BJ)": 14.1, "r²SCAN-D4": 8.7, "LC-ωPBE-D3(BJ)": 20.7, "ωB97M-V in C-PCM": 12.5}, "energy_without_thermal_terms_by_ωB97M-V_kJ_per_mol": -48.7, "centre": "Ge2", "centre's_charge": 0.48, "centre's_neighbours": [{"atoms": "Ge2–O5", "group": "OH(Ge), which leaves", "length_ang": 3.684, "bond_order": 0, "charge": -0.89, "hydrogen_bonds_accepted": 1}, {"atoms": "Ge2–Ge1", "group": "GeH₃", "length_ang": 2.452, "bond_order": 0.94, "charge": 0.22}, {"atoms": "Ge2–Ge3", "group": "GeH₃", "length_ang": 2.454, "bond_order": 0.94, "charge": 0.22}, {"atoms": "Ge2–Ge4", "group": "GeH₃", "length_ang": 2.451, "bond_order": 0.94, "charge": 0.23}, {"atoms": "Ge2–O7", "group": "O", "length_ang": 1.786, "bond_order": 0.86, "charge": -0.94, "hydrogen_bonds_accepted": 3}]}], "barrier": {"at_25_C_kJ_per_mol": {"ωB97M-V": 34.8, "PBE0-D3(BJ)": 39.5, "r²SCAN-D4": 34.1, "LC-ωPBE-D3(BJ)": 38.3, "ωB97M-V in C-PCM": 42.2}, "range_over_the_methods_kJ_per_mol": 8.1, "that_range_as_percent_of_ωB97M-V's_barrier": 23, "by_ωB97M-V_it_runs": "from the separate reactants to held point 1", "its_parts_by_ωB97M-V_kJ_per_mol": {"energy_in_a_vacuum": -81.2, "the_continuum": 52.3, "zero_point_energy": 7.4, "thermal_enthalpy": -0.1, "minus_T_times_entropy": 56.3}, "the_same_rise_by_the_structures'_B3LYP-D4_kJ_per_mol": 45.5}, "rates": [{"celsius": 25, "barrier_by_ωB97M-V_kJ_per_mol": 34.8, "log10_of_the_rate_per_second_with_1_mol_per_L_of_etchant": {"ωB97M-V": 6.7, "PBE0-D3(BJ)": 5.9, "r²SCAN-D4": 6.8, "LC-ωPBE-D3(BJ)": 6.1, "ωB97M-V in C-PCM": 5.4}, "log10_of_the_dilute_rate_constant_from_the_separate_reactants_by_ωB97M-V_L_per_mol_s": 6.7}, {"celsius": 80, "barrier_by_ωB97M-V_kJ_per_mol": 45.3, "log10_of_the_rate_per_second_with_1_mol_per_L_of_etchant": {"ωB97M-V": 6.2, "PBE0-D3(BJ)": 5.5, "r²SCAN-D4": 6.3, "LC-ωPBE-D3(BJ)": 5.6, "ωB97M-V in C-PCM": 5.1}}], "net_reaction": {"about": "That bond's reaction with the neutral reagent, between separate molecules in the continuum with no explicit water, each at 1 mol/L but for water, which is pure. Against eight measured equilibria, ωB97M-V's net reactions are 28 kJ/mol (109%) too favourable for the four in which HF replaces a borate's OH, and 6 (47%) off on average for the rest.", "smiles": "O + [GeH3][O][Ge]([GeH3])([GeH3])[GeH3] >> [OH][GeH3] + [OH][Ge]([GeH3])([GeH3])[GeH3]", "free_energy_at_25_C_kJ_per_mol": {"ωB97M-V": -5.0, "PBE0-D3(BJ)": -4.1, "r²SCAN-D4": -5.6, "LC-ωPBE-D3(BJ)": -2.0, "ωB97M-V in C-PCM": -2.6}, "energy_without_thermal_terms_by_ωB97M-V_kJ_per_mol": 12.6}, "starts_in_the_search": 10592, "doubts": ["Some of these results are doubtful; see the notes after them."], "series": ["Ge–OGeH₃, with GeH₃ or OH on the centre, in which what changes is the number of OH groups on the centre", "Ge(GeH₃)₃–OGeH₃ with each etchant"], "structures_ang": {"the separate cluster": ["Ge 2.387 -1.507 -0.501", "O 1.353 -0.585 0.665", "Ge -0.249 0.225 0.286", "Ge -0.897 1.212 2.424", "Ge -1.813 -1.510 -0.451", "Ge 0.155 1.908 -1.448", "H 3.630 -1.904 0.311", "H 1.597 -2.738 -0.983", "H 2.737 -0.577 -1.678", "H -2.254 1.930 2.282", "H 0.157 2.238 2.891", "H -1.028 0.118 3.505", "H -3.243 -0.932 -0.512", "H -1.806 -2.697 0.536", "H -1.444 -2.039 -1.852", "H -1.063 2.850 -1.552", "H 0.382 1.256 -2.827", "H 1.399 2.751 -1.096"], "the reactants' complex": ["Ge 0.772 1.490 1.525", "Ge 0.624 1.091 -0.881", "Ge 2.805 0.556 -1.855", "Ge -0.541 2.893 -2.059", "O -0.411 -0.428 -1.052", "Ge -0.911 -1.199 -2.623", "O -1.312 -2.073 2.625", "O -2.518 -0.563 0.810", "O -0.145 -0.901 4.629", "O 0.518 -2.407 0.736", "H -0.622 1.664 2.154", "H 1.580 2.787 1.745", "H 1.504 0.334 2.234", "H 3.253 -0.847 -1.394", "H 2.759 0.576 -3.397", "H 3.852 1.588 -1.388", "H -0.499 2.678 -3.586", "H -2.015 2.963 -1.611", "H 0.139 4.240 -1.738", "H -1.846 -0.215 -3.347", "H 0.365 -1.468 -3.438", "H -1.627 -2.489 -2.202", "H -1.780 -2.887 2.859", "H -1.810 -0.468 0.139", "H -2.103 -1.151 1.516", "H 0.510 -0.331 4.200", "H -0.611 -1.376 3.855", "H 0.241 -1.734 0.079", "H -0.170 -2.323 1.467"], "saddle 1": ["Ge 1.556 -0.899 0.495", "Ge -0.883 -0.981 0.323", "Ge -2.085 0.025 2.186", "Ge -1.752 -0.439 -1.895", "O -1.290 -2.789 0.565", "Ge -0.737 -4.129 -0.506", "O 1.099 2.379 -1.685", "O 3.194 2.682 -0.117", "O 1.159 3.032 1.881", "O -0.427 1.767 0.099", "H 2.088 -2.318 0.806", "H 2.022 0.039 1.626", "H 2.214 -0.432 -0.820", "H -3.114 1.061 1.686", "H -1.118 0.736 3.155", "H -2.852 -1.055 2.988", "H -2.417 -1.683 -2.532", "H -0.628 0.029 -2.843", "H -2.815 0.679 -1.824", "H -1.992 -4.791 -1.106", "H 0.162 -3.540 -1.612", "H 0.044 -5.125 0.373", "H 1.155 1.624 -2.288", "H 2.431 2.529 -0.764", "H 3.532 1.795 0.076", "H 1.964 2.997 1.324", "H 0.487 2.580 1.301", "H -1.287 2.170 -0.082", "H 0.291 2.057 -0.812"], "intermediate 1": ["Ge 1.889 0.808 0.099", "Ge -0.343 -0.172 -0.010", "Ge -2.295 1.272 0.221", "Ge -0.692 -2.589 0.023", "O -0.397 0.021 -2.029", "Ge 0.565 -0.936 -3.197", "O -0.270 -0.264 2.164", "O -0.212 2.635 -2.504", "O 0.088 2.212 3.035", "O 1.533 -1.995 3.033", "H 2.755 0.297 -1.076", "H 2.649 0.514 1.410", "H 1.800 2.346 -0.050", "H -3.219 0.758 1.351", "H -1.881 2.714 0.602", "H -3.138 1.360 -1.072", "H -1.737 -2.955 1.103", "H 0.604 -3.359 0.367", "H -1.204 -3.131 -1.333", "H 1.402 -1.988 -2.437", "H 1.495 0.023 -3.973", "H -0.405 -1.637 -4.174", "H 0.847 -1.340 2.695", "H 0.401 2.946 -1.821", "H -0.281 1.650 -2.338", "H -0.059 1.272 2.708", "H -0.373 2.762 2.384", "H -1.127 -0.571 2.495", "H 1.603 -2.652 2.325"], "held point 1": ["Ge 2.148 1.349 0.031", "Ge 0.597 0.342 1.634", "Ge 0.272 -2.080 1.474", "Ge -1.415 1.669 2.045", "O -1.177 0.044 -1.321", "Ge -2.733 -0.763 -1.096", "O 1.459 0.561 3.274", "O 0.560 -1.284 -2.639", "O 2.794 -2.178 -1.362", "O -1.228 2.599 -1.730", "H 1.664 1.292 -1.426", "H 3.512 0.624 0.121", "H 2.374 2.826 0.422", "H 1.588 -2.766 1.904", "H -0.832 -2.515 2.463", "H -0.105 -2.570 0.068", "H -2.695 0.960 1.574", "H -1.324 3.040 1.341", "H -1.525 1.922 3.565", "H -2.805 -1.485 0.274", "H -3.889 0.271 -1.161", "H -2.956 -1.823 -2.211", "H 2.306 0.088 3.280", "H -0.144 -0.744 -2.106", "H 0.795 -0.723 -3.392", "H 1.985 -1.799 -1.792", "H 3.156 -1.454 -0.831", "H -1.166 3.003 -0.853", "H -1.219 1.594 -1.551"], "the products' complex": ["Ge 2.003 -2.348 -0.560", "Ge 1.397 0.023 -0.402", "Ge 0.854 0.876 -2.638", "Ge 3.243 1.314 0.562", "O -2.254 0.474 -0.595", "Ge -2.893 -1.144 -1.090", "O -0.033 0.189 0.655", "O -3.048 1.947 1.618", "O -0.732 -1.921 2.034", "O -0.308 2.147 2.313", "H 0.807 -3.195 -1.053", "H 2.449 -2.921 0.805", "H 3.167 -2.560 -1.555", "H 2.119 0.949 -3.526", "H -0.172 -0.021 -3.366", "H 0.257 2.301 -2.562", "H 2.934 2.829 0.568", "H 4.554 1.109 -0.231", "H 3.511 0.890 2.025", "H -4.071 -0.846 -2.032", "H -3.364 -1.904 0.169", "H -1.769 -1.919 -1.802", "H -1.348 0.364 -0.124", "H -2.138 2.077 1.966", "H -2.897 1.407 0.807", "H -0.453 -1.114 1.490", "H -1.591 -2.175 1.667", "H -0.087 1.798 3.189", "H -0.137 1.374 1.669"]}, "notes_on_the_results": {"doubts": ["The highest point of the climb is held point 1, and no saddle, so the barrier is only a rough one."]}, "run_times": ["search by a learned potential (OrbMol-v2) plus a model of solvation (29 atoms): 627 s on 32 vCPUs (Intel Xeon).", "convergence of saddles, with the descents to their ends, by B3LYP-D4 in C-PCM water, in PySCF, 2 runs (29 atoms): 1,166 to 1,286 s each on 16 vCPUs (AMD EPYC).", "relaxation of the lowest candidates by B3LYP-D4 in C-PCM water, in PySCF, 3 runs (29 atoms): 908 to 1,106 s each on 16 vCPUs (AMD EPYC).", "vibrations by B3LYP-D4 in C-PCM water, in PySCF, 5 runs (29 atoms): 1,160 to 1,419 s each on 32 vCPUs (AMD EPYC).", "search by a learned potential (OrbMol-v2) plus a model of solvation, 3 runs (11 to 18 atoms): 31 to 298 s each on 16 vCPUs (AMD EPYC).", "relaxation of the lowest candidates by B3LYP-D4 in C-PCM water, in PySCF, 2 runs (15 to 18 atoms): 80 to 352 s each on 8 vCPUs (AMD EPYC).", "vibrations by B3LYP-D4 in C-PCM water, in PySCF, 2 runs (15 to 18 atoms): 257 to 537 s each on 16 vCPUs (AMD EPYC).", "relaxation of the lowest candidates by B3LYP-D4 in C-PCM water, in PySCF, 3 runs (3 to 11 atoms): 17 to 108 s each on 4 vCPUs (AMD EPYC).", "vibrations by B3LYP-D4 in C-PCM water, in PySCF, 3 runs (3 to 11 atoms): 7 to 101 s each on 4 vCPUs (AMD EPYC).", "search by a learned potential (OrbMol-v2) plus a model of solvation, 2 runs (3 to 6 atoms): 10 to 14 s each on 4 vCPUs (AMD EPYC).", "def2-TZVPD single points in PySCF, in four functionals in SMD water, and in ωB97M-V also in C-PCM and a vacuum, 5 runs (29 atoms): 819 to 884 s each on 8 vCPUs (AMD EPYC, Intel Xeon).", "def2-TZVPD single points in PySCF, in four functionals in SMD water, and in ωB97M-V also in C-PCM and a vacuum, 5 runs (3 to 18 atoms): 18 to 610 s each on 4 vCPUs (AMD EPYC)."]}